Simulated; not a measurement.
{"formula": "Cs2NaUBr6", "space_group": "Fm-3m", "property": "effective masses", "method": {"name": "r²SCAN+U without spin–orbit coupling or phonons, as the bare bands' conductivity masses, averaged over each edge's carriers at 300 K", "program": "The DFT code and BoltzTraP2 26.3.1"}, "notes": ["The distance to the next band is the least at one k-point, among the states within 0.1 eV of the edge.", "A density-of-states mass is that of one band with both spins which would hold as many carriers.", "The moments are held in their order, which a real crystal may have lost at 300 K. Another order, even of nearly the same energy, can halve or double a heavy mass.", "Values are capped at 50 mₑ. A heavier mass is only rough, and the interpolation's noise can make it far too light.", "These masses can depend strongly on the U, and with the same U two codes differed by a quarter in one of our tests. Real carriers in such a crystal may hop as small polarons, which are left out.", "In reality an actinide's 5f bands are much changed by spin–orbit coupling and by correlation, which are left out, so the figures for any edge that is made of them are only a rough guide.", "The remaining notes are on the crystal's structure and ground state.", "The ground state's moments on uranium are the spins alone, without the orbital moments that spin–orbit coupling brings. The real moments on uranium, and their order, may be quite different, or they may vanish.", "In our tests on UO₂, CeO₂ and CeF₃, the gap in r²SCAN+U was about 1 to 3 eV too narrow (against the measured gaps in Chen and Kaltsoyannis, J. Phys. Chem. C 126, 11426, 2022; Lukens et al., Chemical Science, 2023; and Itoh et al., Journal of Luminescence, 2009).", "With spin–orbit coupling a gap in r²SCAN+U is usually too narrow, so it needn't be nearer the real one than the gap without.", "r²SCAN+U can choose the wrong magnetic order, or give one to a crystal that really has none."], "caution": "Some of these results are doubtful; see the notes after them.", "values": {"electron_mass_mₑ": 4.0, "electron_density_of_states_mass_mₑ": 3.5, "effective_density_of_conduction_states_at_300_K_per_cm3": 1.6e+20, "conduction_bottom_at": "Γ", "distance_to_the_next_conduction_band_of_its_spin_eV": 0.0, "distance_to_the_conduction_bottom_of_the_other_spin_eV": 0.13, "hole_mass_mₑ": "over 50", "hole_density_of_states_mass_mₑ": 19, "effective_density_of_valence_states_at_300_K_per_cm3": 2e+21, "valence_top_at": "L", "distance_to_the_next_valence_band_of_its_spin_eV": 0.0, "distance_to_the_valence_top_of_the_other_spin_eV": 2.49}, "structure": {"cell": {"a": 11.56}, "sites": [["Cs", "8c", 0.25, 0.25, 0.25], ["Na", "4a", 0, 0, 0], ["U", "4b", 0.5, 0.5, 0.5], ["Br", "24e", 0.2494, 0, 0]], "relaxed_in": "r²SCAN+U (U = 1 eV on uranium)", "starting_structure": "a calculated one from the Alexandria database"}, "ground_state": {"method": "r²SCAN+U", "program": "dft", "energy_above_hull_meV_per_atom": 2, "magnetic_order": "ferromagnetic", "kind_of_order_is_decided_in_this_method": false}, "notes_on_the_results": {"notes": ["Three bands of one spin meet at the conduction bottom, to within 5 meV.", "Holes, whose edge lies at L: 74 mₑ in all directions. Their density-of-states mass, that of one band with both spins which would hold as many carriers as all their valleys do, is 18.6 mₑ. At the edge's own wavevector, the next band of its spin lies 0.06 eV lower. Among the states within 0.1 eV of the edge, that vertical distance falls to zero. The other spin's edge lies about 2.49 eV lower.", "The remaining notes are on the crystal's structure and ground state.", "The magnetic order is undecided, since the lowest states are too close to rank with confidence. The spins lie 8.2 Å or more apart and hardly couple, so they would be paramagnetic at all but the lowest temperatures.", "The gap depends on the order: in r²SCAN+U and on the same k-points, another state, with opposed spins and no net moment, has a gap that is 0.07 eV wider."], "on_the_method": {"known_error": "We have no test on magnets or on bands as narrow as its electrons' and holes', whose masses depend strongly on the functional and the U, and whose real carriers often hop as small polarons."}}, "run_times": {"this_property": ["r²SCAN+U single point with band energies (10 atoms, 128 k-points, bands at 10 k-points, spin-polarised): 23 s on 4 vCPUs (Intel Xeon).", "r²SCAN+U single point with band energies, 4 runs (10 atoms, 128 k-points, spin-polarised): from 19 s (bands at 45 k-points) to 2.0 min (bands at 320 k-points) on 16 vCPUs (Intel Xeon), summing to 4.0 min.", "BoltzTraP2, band interpolation and Boltzmann transport (10 atoms, 11 bands, 92 irreducible k-points): 4 s on 4 vCPUs (AMD EPYC).", "Together these used 65 vCPU-minutes."]}}